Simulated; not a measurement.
{"formula": "V2O5", "space_group": "Pmmn", "property": "point defect", "of": {"defect": "Ti on V's site"}, "method": {"name": "HSE06 supercell at one k-point, with the atoms held where r²SCAN+rVV10 left them after a search in PBEsol, and corrected for its size", "program": "VASP 6.6.1, with our DFT code for the band gap and the permittivities, and pydefect 0.10.1 for the correction", "known_error": "Only two deep acceptors' levels were checked, which were 0.06 and 0.13 eV deeper than measured."}, "notes": ["Charges from +3 to −1 were calculated, in a supercell of 112 atoms whose images lie 11.0 Å apart. There, at one mean-value k-point, away from Γ, VASP relaxed 15 defect structures with PBEsol, and then, with r²SCAN+rVV10, the best at each charge that the defect held. A relaxation stops, often at its first step in the second functional, once it is predicted to gain under 4 meV more in the first or 8 meV in the second, and that gain is counted. One that runs out of steps may have up to 50 meV left. The size correction (after Kumagai and Oba) uses a static permittivity of 5 to 27 by axis.", "Where Ti has a partly filled d or f shell, its levels are less sure, since its structures and spins are r²SCAN's, and a hybrid too can misplace such a shell.", "This Ti has no valence electron left to give once the defect's charge is −1, so at +1 the further holes are on the host's atoms, some of which may have formed a new bond. Only the nearest neighbours are listed, so longer bonds may be left out.", "In such a compound of V, HSE06's gap may be too wide as well as too narrow, and the levels' depths err with it.", "The remaining notes are on the crystal's structure and ground state.", "A real form can lie above another if it is made at high pressure or temperature. DFT can also misrank two forms, as r²SCAN puts rutile above anatase, and hcp Co above bcc.", "In our tests on thirteen oxides of pentavalent V, the gap in r²SCAN was from 13% narrower than the measured one to 30% wider, and more often wider."], "caution": "Some of these results are doubtful; see the notes after them.", "values": {"host_band_gap_eV": 3.26, "stable_charges": [2, 1, -1], "transition_levels": [{"charges": "+2/+1", "above_valence_band_eV": 1.38, "below_conduction_band_eV": 1.89}, {"charges": "+1/-1", "above_valence_band_eV": 1.66, "below_conduction_band_eV": 1.61}]}, "structure": {"origin_choice": 2, "cell": {"a": 3.535, "b": 11.563, "c": 4.222}, "sites": [["V", "4e", 0.25, 0.1018, 0.1119], ["O", "2a", 0.25, 0.25, 0.0065], ["O", "4e", 0.25, 0.1032, 0.4852], ["O", "4e", 0.25, 0.5687, 0.9962]], "relaxed_in": "r²SCAN+rVV10", "starting_structure": "a measured one from the Crystallography Open Database"}, "ground_state": {"method": "r²SCAN+rVV10", "program": "our DFT code", "energy_above_hull_meV_per_atom": 13, "magnetic_order": "none"}, "notes_on_the_results": {"notes": ["VASP then ran HSE06 on four of the defect's structures and on the perfect cell, with the atoms held. Those are the states that were stable in r²SCAN or might become so, and the hybrid hasn't tested any other charge. The valence-band top is the perfect cell's highest level, moved by r²SCAN's step from its k-point to the true top, and the gap of 3.3 eV is HSE06's by our DFT code.", "As the Fermi level rises through the gap, the defect's charge goes from +2 to +1, then −1. (+2/+1) lies 1.38 eV above the valence-band top and 1.89 eV below the conduction-band bottom. (+1/−1) lies 1.66 eV above the valence-band top and 1.61 eV below the conduction-band bottom. It takes more than one electron at once (negative U), and there the charge 0 lies 0.34 eV higher.", "Counting from the valence-band top, the study from r²SCAN+rVV10's energies, in the same gap, has (+2/+1) at 1.28 eV; (+1/−1) at 1.52 eV.", "At a charge of −1, it has 4 O at 1.68 to 1.95 Å, where V had 4 O at 1.58 to 1.87 Å. At a charge of +1, it has 6 O at 1.88 to 1.98 Å, where V had 5 O at 1.58 to 2.03 Å, and lies 0.7 Å off the site, and one O atom has moved 1.1 Å off its site. At a charge of +2, with one unpaired electron and 90% of the atoms' spin on two O, it has 6 O at 1.86 to 2.07 Å, where V had 5 O at 1.58 to 2.03 Å, and lies 0.8 Å off the site, and one O atom has moved 1.2 Å off its site.", "At a charge of −1, HSE06 leaves a force of 0.9 eV/Å, net of any in the perfect cell, on an atom, so that state might gain up to some tenths of an eV by relaxing.", "The remaining notes are on the crystal's structure and ground state.", "The crystal's relaxation began in space group Pmn2_1 with 14 atoms in the primitive cell, and ended within 0.03 Å of the higher symmetry of space group Pmmn.", "The crystal lies 13 meV per atom above another structure of this formula, one from our own calculations in space group P4/n."]}, "run_times": {"this_property": ["Our DFT code, r²SCAN single point, 2 runs (14 atoms): 6 s (48 k-points) and 9 s (224 k-points) on 4 vCPUs (AMD EPYC).", "Our DFT code, r²SCAN single point with band energies (14 atoms, 48 k-points, bands at 97 k-points): 7 s on 16 vCPUs (AMD EPYC).", "Our DFT code, r²SCAN single point with band energies, 3 runs (14 atoms): from 8 s (48 k-points, bands at 31 k-points) to 9 s (120 k-points, bands at 4 k-points) on 4 vCPUs (AMD EPYC), summing to 25 s.", "Our DFT code, HSE06 single point with band energies (14 atoms, 64 k-points, bands at 3 k-points): 49 s on 16 vCPUs (AMD EPYC).", "Our DFT code, r²SCAN DFPT Γ-point phonons, permittivity and Born charges with their ground state (14 atoms, 100 k-points, further k-points of its own for the field's response): 31 s on 16 vCPUs (AMD EPYC).", "pydefect, finite-size charge corrections, 19 runs: 2 to 4 s each on 4 vCPUs, summing to 49 s.", "Its runs, timed or not, include those on the perfect crystal, and the semilocal search for the defect's structures."]}}